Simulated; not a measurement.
{"material": "a (100) superlattice of anatase TiO₂ and ZrO₂, with 2 and 1 planes of cations in turn, stress-free", "wanted": "its permittivity, soft modes and gap, as a capacitor's dielectric", "series": ["a (100) superlattice of anatase TiO₂ and ZrO₂, stress-free: the number of planes of each changes", "a (100) superlattice of anatase TiO₂ and another oxide, with 2 and 1 planes of cations in turn, stress-free: that oxide changes", "a (hkl) superlattice of anatase TiO₂ and ZrO₂, with 2 and 1 planes of cations in turn, stress-free: the layers' plane changes"], "method": "Plane-wave PAW DFT in VASP 6.6.1 (a patched build, r10), at 0 K and without spin, in a neutral periodic cell, Ti₈Zr₄O₂₄. It has a cutoff of 600 eV, mostly the GW potentials, a correction for Pulay stress, and 8 k-points, moved a quarter of a step off Γ. The learned potential PET-MAD searched for distortions from 34 shaken starts, and PBEsol relaxed its lowest minimum. Each functional relaxed the atoms and the lattice itself, and went on downhill wherever a vibration at Γ was unstable, alone or with a strain, whose stiffness was taken from the learned potential. So only distortions with this cell's period were tried. Force constants are by central differences: along all 105 directions in PBEsol, and along the soft and polar ones (19 in r²SCAN+rVV10 and 21 in the LDA) in the others, with PBEsol's between the rest. Optical permittivities and Born charges are by perturbation theory, which VASP doesn't have for meta-GGAs. So each permittivity that is labelled r²SCAN+rVV10 has that functional's structure and forces, but PBEsol's optical part and Born charges on that structure. For fields of 1 MV/cm, the atoms are relaxed at fixed strain under the field's forces on their zero-field Born charges, with the symmetry that the field leaves. Gaps are on a finer mesh through Γ. A hybrid's is for the r²SCAN+rVV10 structure, as PBEsol's gap there plus the hybrid's change from it on a coarse mesh. The dielectric-dependent hybrid is PBE0 with its share of exact exchange set to 1 over PBEsol's mean optical permittivity there.", "definitions": "Permittivities are relative and at fixed strain, for one domain with classical ions at 0 K, and have no part from moving walls, hopping defects or carriers. a, b and c are the conventional axes of the ideal anatase structure, as this cell deforms them. Where it shears them, values along a, b and c are along the three perpendicular directions that lie nearest to them. A mean is a third of the trace. A numerical range is for every force constant being 0.1 eV/Å² stiffer or softer, and a permittivity is given as over a value where a direction that carries a dipole is too flat to resolve. The permittivity between two fields is the change in electric displacement over the change in field, each applied to the relaxed cell. An axis's soft mode is the lowest transverse vibration that gives at least a tenth of the ions' permittivity along it, or else the one that gives most. Where several give about a tenth, a slight change in the forces can change which that is. A negative frequency is an imaginary one. A polar distortion is one that allows a polarisation which the ions on their ideal sites wouldn't, and may be only a dopant's off-centring. Shifts are from the nearest ideal sites, less the anions' mean shift. Their polarisation has no part from the electrons, and includes that of the atoms that move around a dopant or vacancy, which isn't ferroelectricity. Space groups hold within 0.012 Å, and coordinations are Hoppe's effective ones. A cell's framework is the bonds of the cations on Ti's sites, up to 1.3 times each one's mean length. The cell counts as its phase while it keeps most of the ideal framework's bonds, gains few others, and keeps roughly its shape, so it may be tilted, distorted, or rebuilt around a dopant.", "known_errors": ["Against measurements, where the first method is judged by marks that were set beforehand. In these checks alone, a cell with any polar distortion counts as having a 1/ε of 0, since none of the measured crystals is ferroelectric.", "1/ε of rutile, anatase, SnO₂ and GeO₂ at room temperature, in r²SCAN+rVV10, PBEsol and the LDA: 7 values are off by a mean 27%, 31% and 21%, or with signs −23%, −31% and −19% (mark 20%). That misses.", "1/ε of rutile, titanates and BaZrO₃ under 50 K, in r²SCAN+rVV10, PBEsol and the LDA: 6 values are off by a mean 32%, 49% and 31%, or with signs −27%, −49% and −2.7% (mark 20%). That misses.", "1/ε between undoped oxides or their axes, in r²SCAN+rVV10, PBEsol and the LDA: 20 changes are off by 23%, 24% and 26% of their mean size (mark 50%); the sign is right in 20, 20 and 20 of 20 (mark 80%). That passes. Scored again afterwards, with each polar cell's own permittivity: 20 changes are off by 24%, 26% and 26% of their mean size; the sign is right in 20, 19 and 20 of 20.", "SrTiO₃'s permittivity between ±1 MV/cm at room temperature, from a fit that is probably extrapolated, and which of two directions in rutile a field lowers more, in r²SCAN+rVV10, PBEsol and the LDA: 1 value is off by 39%, 54% and 17%, or with signs 39%, 54% and 17% (mark 30%); the sign is right in 1, 1 and 1 of 1 (mark 100%). That misses.", "Undoped oxides' soft modes at room temperature, in r²SCAN+rVV10, PBEsol and the LDA: 11 values are off by a mean 17%, 27% and 15%, or with signs −14%, −27% and −9% (mark 15%). That misses.", "Undoped oxides' lattice constants at room temperature, in r²SCAN+rVV10, PBEsol and the LDA: 12 values are off by a mean 0.2%, 0.3% and 1.2%, or with signs −0.2%, −0.3% and −1.2% (mark 0.5%). That passes.", "Undoped oxides' optical permittivity, which for the first method is PBEsol's on its structure, in r²SCAN+rVV10, PBEsol and the LDA: 7 values are off by a mean 15%, 16% and 15%, or with signs 15%, 16% and 15% (mark 10%). That misses.", "Undoped oxides' gaps, mostly optical ones, in HSE06, the dielectric-dependent hybrid, r²SCAN+rVV10, PBEsol and the LDA: 18 values are off by a mean 8%, 6%, 29%, 42% and 40%, or with signs −2.6%, 3.0%, −29%, −42% and −40% (mark 10%); 11 changes are off by 38%, 20%, 38%, 48% and 43% of their mean size (mark 50%); the sign is right in 10, 11, 10, 9 and 10 of 11 (mark 80%). That passes.", "No superlattice has a check against measurements.", "A ferroelectric cell's permittivity is that of one frozen domain. So a dopant or strain that makes it more polar can lower it here, and yet raise it at room temperature, by bringing the Curie point nearer. No such permittivity has a check against measurements.", "A finer k-mesh moved a soft mode's force constant by up to 0.1 eV/Å² in rutile, anatase and SrTiO₃, which is about 3% of a permittivity of 100, and 30% of one of 1,000. Equivalent axes can differ by as much. Four cases were repeated whole on finer meshes, which moved their gaps by under 1%.", "In the first 63 repeats in Quantum ESPRESSO, with other potentials, PBEsol's 1/ε differed by a median 3%. Soft crystals differed more: KTaO₃'s permittivity was about 330 here and 2,500 there, and BaO's 109 and 75.", "The learned potential slightly favours polar forms. Of the first 135 cells that were searched again from another seed, two ended lower, by 1 and 4 meV per formula unit. "], "static_permittivity_normal_to_the_layers": {"r²SCAN+rVV10": 55.5, "PBEsol": 57.0, "LDA": 43.8}, "static_permittivity_along_a_b_c": {"r²SCAN+rVV10": [55.5, 88.1, 25.7], "PBEsol": [57.0, 95.5, 27.1], "LDA": [43.8, 58.2, 24.7]}, "mean_static_permittivity": {"r²SCAN+rVV10": 56.4, "PBEsol": 59.8, "LDA": 42.2}, "optical_permittivity_along_a_b_c": {"PBEsol on the r²SCAN+rVV10 structure": [6.17, 5.97, 5.65], "PBEsol": [6.14, 5.97, 5.64], "LDA": [6.15, 6.02, 5.66]}, "normal to the layers": {"static_permittivity's_numerical_range": {"r²SCAN+rVV10": [54.3, 56.8], "PBEsol": [55.7, 58.4], "LDA": [43.1, 44.4]}, "permittivity_between_fields_of_±1_MV_per_cm": {"r²SCAN+rVV10": 54.6, "PBEsol": 55.8, "LDA": 43.6}, "polarisation_gained_in_each_field_uC_per_cm2": {"r²SCAN+rVV10": [4.75, 4.75], "PBEsol": [4.86, 4.86], "LDA": [3.78, 3.78]}, "energy_stored_in_each_field_J_per_cm3": {"r²SCAN+rVV10": [2.35, 2.35], "PBEsol": [2.39, 2.39], "LDA": [1.88, 1.88]}}, "soft_mode_along_a_b_c_per_cm": {"r²SCAN+rVV10": [158, 59, 290], "PBEsol": [159, 60, 282], "LDA": [172, 212, 301]}, "its_share_of_the_ions'_permittivity": {"r²SCAN+rVV10": [0.22, 0.24, 0.69], "PBEsol": [0.23, 0.24, 0.69], "LDA": [0.1, 0.75, 0.61]}, "the_cell's_lowest_and_highest_optical_vibration_per_cm": {"PBEsol": [60, 845]}, "gap_eV": {"r²SCAN+rVV10": 2.78, "PBEsol": 2.39, "LDA": 2.4, "HSE06": 3.93, "dielectric-dependent hybrid": 3.91}, "dielectric-dependent_hybrid's_share_of_exact_exchange": 0.169, "space_group": {"r²SCAN+rVV10": "C2/m", "PBEsol": "C2/m", "LDA": "C2/m"}, "a_b_c_A": {"r²SCAN+rVV10": [3.851, 3.864, 9.924], "PBEsol": [3.845, 3.851, 9.945], "LDA": [3.82, 3.811, 9.879]}, "angles_deg": {"r²SCAN+rVV10": [90.0, 89.5, 90.0], "PBEsol": [90.0, 89.3, 90.0], "LDA": [90.0, 89.1, 90.0]}, "volume_per_formula_unit_A3": {"r²SCAN+rVV10": 36.92, "PBEsol": 36.82, "LDA": 35.95}, "mean_polar_shift_of_Ti_along_a_b_c_A": {"r²SCAN+rVV10": [0.0, 0.0, 0.0], "PBEsol": [0.0, 0.0, 0.0], "LDA": [0.0, 0.0, 0.0]}, "what_explains_them_in_r²SCAN+rVV10": {"by_element": {"Ti": {"mean_bond_A": 1.971, "shortest_bond_A": 1.9, "coordination": 5.9, "largest_shift_A": 0.06, "mean_PBEsol_born_charge_along_a_b_c_e": [6.24, 6.28, 5.67]}, "Zr": {"mean_bond_A": 2.047, "shortest_bond_A": 2.006, "coordination": 5.9, "largest_shift_A": 0.08, "mean_PBEsol_born_charge_along_a_b_c_e": [6.19, 5.62, 5.23]}, "O": {"largest_shift_A": 0.16, "mean_PBEsol_born_charge_along_a_b_c_e": [-3.11, -3.03, -2.76]}}, "framework's_bonds": {"ideal": 72, "lost": 0, "new": 0}, "valence_edge": {"over_the_mean_potential_at_the_oxygen_cores_eV": 122.07, "elements'_shares": {"O": 0.98}}, "conduction_edge": {"over_the_mean_potential_at_the_oxygen_cores_eV": 124.85, "elements'_shares": {"Ti": 0.93}}}, "changes": {"from": "anatase TiO₂, stress-free", "1000 over the mean static permittivity": {"r²SCAN+rVV10": -3.3, "PBEsol": -2.6, "LDA": 1.3, "methods_agree_on_the_sign": "no"}, "the gap, in eV": {"r²SCAN+rVV10": 0.23, "PBEsol": 0.25, "LDA": 0.29, "HSE06": 0.24, "dielectric-dependent hybrid": 0.41, "methods_agree_on_the_sign": "yes"}}, "r²SCAN+rVV10_structure": {"cell_A": [[0.0, 7.729, 0.0], [5.799, -1.932, 4.988], [5.754, -1.932, -4.936]], "fractional_positions": {"Ti": "0.0011 0.0064 0.9978; 0.5011 0.0064 0.9978; 0.2512 0.2468 0.7580; 0.7512 0.2468 0.7580; 0.0822 0.9103 0.4189; 0.3322 0.6699 0.6587; 0.5822 0.9103 0.4189; 0.8322 0.6699 0.6587", "Zr": "0.1665 0.3252 0.3406; 0.4169 0.5915 0.0760; 0.6665 0.3252 0.3406; 0.9169 0.5915 0.0760", "O": "0.0801 0.1099 0.2105; 0.5801 0.1099 0.2105; 0.0026 0.2090 0.8015; 0.0032 0.8068 0.2062; 0.5026 0.2090 0.8015; 0.2526 0.4556 0.5546; 0.2515 0.0488 0.9571; 0.1672 0.1139 0.5549; 0.1736 0.5527 0.1418; 0.4097 0.3640 0.2749; 0.5032 0.8068 0.2062; 0.7526 0.4556 0.5546; 0.7515 0.0488 0.9571; 0.6672 0.1139 0.5549; 0.6736 0.5527 0.1418; 0.9097 0.3640 0.2749; 0.0807 0.7076 0.6151; 0.4162 0.8028 0.8618; 0.3307 0.4610 0.8620; 0.3318 0.8678 0.4596; 0.5807 0.7076 0.6151; 0.9162 0.8028 0.8618; 0.8307 0.4610 0.8620; 0.8318 0.8678 0.4596"}}, "run_times": ["a search with the learned potential PET-MAD (36 atoms): 182 s on 16 vCPUs (AMD EPYC).", "PBEsol relaxation in VASP, 2 runs (36 atoms): 456 to 468 s each on 32 vCPUs (AMD EPYC, Intel Xeon).", "PBEsol forces on displaced atoms in VASP, 3 runs (36 atoms): 1,152 to 1,396 s each on 32 vCPUs (AMD EPYC, Intel Xeon).", "r²SCAN+rVV10 relaxation in VASP (36 atoms): 1,129 s on 32 vCPUs (AMD EPYC).", "PBEsol permittivity and Born charges by perturbation theory in VASP, 2 runs (36 atoms): 1,249 to 1,506 s each on 32 vCPUs (AMD EPYC, Intel Xeon).", "r²SCAN+rVV10 forces on displaced atoms in VASP, 3 runs (36 atoms): 964 to 1,547 s each on 32 vCPUs (AMD EPYC).", "r²SCAN+rVV10 relaxation under constant forces in VASP (36 atoms): 1,161 s on 32 vCPUs (AMD EPYC).", "r²SCAN+rVV10 levels on a fine mesh in VASP (36 atoms): 654 s on 32 vCPUs (AMD EPYC).", "PBEsol relaxation under constant forces in VASP (36 atoms): 306 s on 32 vCPUs (AMD EPYC).", "PBEsol levels on a fine mesh in VASP, 2 runs (36 atoms): 349 to 460 s each on 32 vCPUs (AMD EPYC, Intel Xeon).", "LDA relaxation in VASP (36 atoms): 242 s on 32 vCPUs (Intel Xeon).", "LDA forces on displaced atoms in VASP, 2 runs (36 atoms): 123 to 1,159 s each on 32 vCPUs (Intel Xeon).", "LDA permittivity and Born charges by perturbation theory in VASP (36 atoms): 1,704 s on 32 vCPUs (AMD EPYC).", "LDA relaxation under constant forces in VASP (36 atoms): 250 s on 32 vCPUs (AMD EPYC).", "LDA levels on a fine mesh in VASP (36 atoms): 542 s on 32 vCPUs (AMD EPYC).", "HSE06 single point in VASP (36 atoms): 732 s on 32 vCPUs (AMD EPYC).", "dielectric-dependent hybrid single point in VASP (36 atoms): 827 s on 32 vCPUs (AMD EPYC)."]}